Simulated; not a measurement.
{"material": "amorphous Ag₁₀Se₉₀", "family": "selector and phase-change alloys", "design": {"base": "Se", "second": "Ag", "second_percent": 10, "third": null, "third_percent": 0, "fourth": null, "fourth_percent": 0}, "nominal_atomic_percent": {"Ag": 10.0, "Se": 90.0}, "method": "One cell of this glass, which learned potentials quenched from the melt and DFT then relaxed. One cell's values scatter about the glass's. The melts were cooled under a load, which was chosen to bring six trial glasses near their measured densities. So fast a quench leaves more disorder than a real glass has, and the composition may really crystallise or unmix. VASP then calculated the cells in r²SCAN+rVV10 at one k-point, without spin. A cell counts as relaxed if no force is over 0.15 eV/Å. A learned potential proposes how the ions follow a strain or a field, and directions in which it slides are pinned. That can leave one cell's modulus a fifth too high. The moduli are Voigt's averages, an upper bound. Neighbours are counted within 0.4 Å of the sum of their covalent radii but not across four-membered rings, and their means are over the atoms. The mean bond length averages each kind of bond's median. The formation energy is from the elements' crystals and molecules, whose runs had their own cutoff and k-meshes, with no correction. The electrons' responses are plain r²SCAN's. The spectrum is of independent electrons on a finer mesh, with the empty bands raised by HSE06's shift. Tauc's line is fitted where α is 100,000 to 400,000 per cm. The index is at 1550 nm, from that spectrum alone. The index leaves out the defects' absorption, below the Tauc gap or under 0.25 eV in r²SCAN. A nearly gapless cell's index can be a fifth from the others'.", "check_against_measurements": {"summary": "Against measurements on chalcogenide films and glasses, this method's mean error, and its root-mean-square error in a change, were: density 3% low and 4% (32 cases, and 1 with no value); Young's modulus 14% low and 20% (32 cases); index 7% high and 11% (18 cases); dielectric constant κ 4% high and 24% (8 cases, and 2 with no value); Tauc gap 22% low and 29% (27 cases). Over amorphous materials of all sorts, they were 1% high and 2% for 50 bond lengths, and 1% high and 13% for 53 coordination numbers. Between like materials the Tauc gap did no better than predicting no change. There were too few cases to judge dielectric constant κ. No formation energy or thermal conductivity was compared.", "properties": {"density": {"bar": "met", "least_change_taken_as_resolved": "10%"}, "Young's modulus": {"bar": "missed, with an error in a change of 20%, against a bar of 13% and 44% for predicting no change", "least_change_taken_as_resolved": "22%"}, "refractive index": {"bar": "missed, with an error in a change of 11%, against a bar of 3.5% and 22% for predicting no change", "least_change_taken_as_resolved": "13%"}, "mean bond length": {"bar": "missed, with an error in a change of 2.7% among films, against a bar of 2% and 22% for predicting no change", "least_change_taken_as_resolved": "4%"}, "mean coordination number": {"bar": "missed, with an error in a change of 13% (15% among films), against a bar of 10% and 69% for predicting no change", "least_change_taken_as_resolved": "17%"}}, "failed": {"Tauc gap, between like materials": "an error in a change of 29%, against a bar of 9% and 24% for predicting no change"}}, "atoms_in_the_cell": {"Ag": 10, "Se": 90}, "density_g_per_cm3": 4.819, "youngs_modulus_gpa": 16.227, "mean_coordination": 2.58, "mean_bond_length_angstrom": 2.482, "formation_energy_ev_per_atom": 0.092, "refractive_index": 3.346, "tauc_gap_ev": 0.906, "bulk_modulus_gpa": 15.158, "shear_modulus_gpa": 6.139, "hse06_gap_between_levels_at_gamma_ev": 0.458, "failures": ["It gave no response to a field. Its gap in r²SCAN is under 0.25 eV, which is too narrow for a finite field."], "structure_from_the_learned_potential": {"cubic_cell_side_angstrom": 13.985, "positions_angstrom": {"Ag": [[12.865, 1.843, 5.774], [4.601, 0.267, 2.636], [2.951, 2.801, 13.405], [13.754, 1.69, 0.435], [13.424, 7.23, 11.936], [7.785, 2.819, 13.162], [7.455, 0.158, 7.789], [0.368, 12.985, 8.555], [12.86, 0.019, 3.401], [13.205, 10.335, 8.902]], "Se": [[10.466, 8.309, 6.446], [9.085, 0.446, 3.667], [1.767, 10.761, 8.806], [13.919, 6.072, 3.982], [13.784, 3.435, 7.582], [9.224, 6.01, 11.742], [11.072, 5.378, 8.589], [5.227, 4.222, 4.389], [5.012, 10.409, 3.405], [12.343, 9.226, 3.127], [1.562, 10.485, 12.174], [3.337, 11.543, 2.175], [5.08, 7.371, 6.717], [8.06, 7.248, 2.417], [1.692, 12.132, 3.812], [6.081, 2.474, 7.163], [13.876, 10.489, 1.739], [11.452, 3.501, 9.857], [1.329, 12.455, 13.42], [2.131, 10.072, 6.641], [10.372, 12.542, 3.96], [8.171, 3.733, 1.675], [5.188, 8.54, 11.95], [13.297, 4.622, 11.939], [4.532, 0.664, 12.618], [3.784, 7.059, 4.675], [13.882, 8.322, 4.675], [4.61, 3.691, 2.224], [10.489, 1.456, 8.642], [10.775, 9.575, 9.177], [4.552, 10.511, 10.89], [2.419, 1.346, 5.844], [9.465, 5.71, 1.367], [3.529, 5.314, 13.361], [10.536, 6.984, 4.393], [1.712, 7.004, 10.387], [6.118, 2.013, 4.912], [12.131, 13.589, 0.849], [9.099, 6.485, 9.504], [12.499, 0.311, 9.897], [13.569, 2.691, 3.186], [6.077, 4.66, 0.633], [11.058, 8.271, 0.378], [10.818, 7.914, 12.061], [2.027, 4.638, 10.109], [12.425, 11.357, 6.368], [7.273, 6.976, 6.236], [6.861, 0.333, 13.397], [4.251, 13.685, 8.973], [6.595, 11.6, 10.478], [10.112, 12.092, 6.308], [10.529, 2.212, 12.75], [7.39, 3.773, 10.821], [10.235, 1.011, 0.736], [6.812, 13.552, 1.612], [0.403, 7.109, 0.559], [8.719, 0.744, 9.907], [6.953, 8.202, 0.527], [7.242, 10.37, 8.536], [2.382, 1.097, 1.447], [2.286, 0.844, 8.348], [12.055, 3.864, 13.746], [3.32, 4.392, 8.229], [13.419, 9.848, 11.539], [0.247, 7.396, 8.556], [5.801, 11.083, 6.841], [4.979, 8.115, 2.952], [1.508, 13.838, 11.454], [8.848, 11.056, 13.276], [1.824, 7.652, 6.881], [1.91, 2.476, 3.293], [7.075, 12.744, 5.732], [10.873, 10.674, 0.379], [5.179, 1.295, 10.462], [1.995, 5.518, 1.173], [12.018, 5.378, 5.182], [13.742, 13.271, 5.868], [10.472, 2.284, 4.566], [8.21, 3.762, 7.433], [9.911, 11.716, 9.629], [1.656, 4.27, 6.455], [1.636, 8.973, 1.466], [0.85, 2.049, 11.98], [8.365, 9.148, 5.927], [5.42, 5.058, 10.706], [3.421, 13.377, 5.012], [7.194, 10.564, 0.883], [11.294, 12.835, 11.211], [8.898, 3.931, 5.274], [5.93, 7.255, 10.034]]}}, "structure_relaxed_by_dft": {"cubic_cell_side_angstrom": 14.129, "positions_angstrom": {"Ag": [[13.307, 1.641, 6.025], [4.718, 0.292, 2.438], [3.576, 2.85, 13.547], [0.018, 1.571, 0.486], [13.318, 7.196, 11.807], [8.223, 2.651, 13.099], [7.058, 0.383, 7.971], [0.455, 13.336, 8.582], [13.207, 0.064, 3.573], [13.105, 10.619, 8.969]], "Se": [[10.514, 8.249, 6.639], [9.253, 0.387, 3.776], [1.525, 10.903, 9.069], [14.099, 6.588, 3.958], [13.916, 3.463, 7.732], [9.097, 5.681, 11.734], [11.356, 5.338, 8.733], [6.175, 4.63, 4.096], [5.194, 10.57, 3.398], [12.419, 9.674, 3.186], [1.311, 10.546, 12.27], [3.512, 11.603, 2.102], [5.107, 7.573, 6.909], [8.066, 7.127, 2.364], [1.905, 12.244, 3.709], [6.248, 2.807, 7.064], [14.046, 10.605, 1.68], [11.58, 3.436, 9.985], [1.115, 12.642, 13.351], [2.21, 10.347, 6.95], [10.405, 12.533, 4.098], [8.089, 3.588, 1.498], [4.953, 8.493, 12.199], [13.478, 4.476, 12.004], [4.737, 0.556, 12.8], [3.692, 7.445, 4.898], [13.87, 8.76, 4.795], [4.678, 4.828, 2.42], [10.494, 1.471, 8.685], [10.767, 9.775, 9.503], [4.419, 10.482, 11.141], [2.573, 1.423, 5.744], [9.488, 5.589, 1.345], [3.2, 5.37, 13.505], [10.582, 7.049, 4.519], [1.493, 7.136, 10.463], [6.305, 2.299, 4.815], [12.469, 13.777, 1.092], [9.375, 6.535, 9.604], [12.546, 0.288, 9.885], [13.845, 2.748, 3.471], [6.097, 4.231, 0.435], [11.114, 8.312, 0.42], [10.846, 7.67, 12.329], [1.985, 4.781, 10.089], [12.483, 11.32, 6.533], [7.26, 7.078, 6.401], [7.077, 0.213, 13.429], [4.392, 13.781, 9.041], [6.495, 11.538, 10.717], [9.955, 12.115, 6.394], [10.863, 2.073, 12.988], [7.438, 3.868, 10.923], [10.505, 0.979, 0.9], [6.956, 13.702, 1.552], [0.087, 7.142, 0.363], [8.694, 0.83, 9.939], [6.923, 8.077, 0.496], [7.197, 10.372, 8.778], [2.606, 1.477, 1.557], [2.497, 0.851, 8.357], [12.382, 3.752, 13.93], [3.222, 4.605, 8.175], [13.32, 9.974, 11.492], [0.1, 7.549, 8.577], [5.956, 11.166, 6.936], [4.956, 8.243, 3.11], [1.806, 14.083, 11.58], [8.862, 10.905, 13.228], [1.73, 7.93, 6.982], [2.04, 2.807, 3.439], [7.303, 12.884, 6.0], [10.896, 10.702, 0.207], [5.267, 1.262, 10.613], [1.453, 5.355, 0.964], [12.265, 5.559, 5.073], [13.883, 13.15, 5.952], [10.797, 1.987, 4.793], [8.55, 3.765, 7.418], [9.878, 11.932, 9.861], [1.511, 4.387, 6.456], [1.42, 8.861, 1.441], [1.243, 2.116, 12.217], [8.471, 9.233, 6.16], [5.287, 4.991, 10.865], [3.586, 13.65, 4.842], [7.26, 10.409, 0.758], [11.326, 13.097, 11.341], [9.415, 3.847, 5.308], [5.683, 7.193, 10.259]]}}, "run_times": ["melt and quench on the learned potential PET-MAD-S 1.6 (with VASP's single points, to correct its pressure), 6 runs (100 atoms): 10,855 to 11,114 s each on 4 vCPUs (AMD EPYC).", "r²SCAN+rVV10 relaxation in VASP, 6 runs (100 atoms): 576 to 2,999 s each on 16 vCPUs (AMD EPYC, Intel Xeon).", "r²SCAN response to a field in VASP, 2 runs (100 atoms): 4,878 to 5,591 s each on 16 vCPUs (AMD EPYC).", "r²SCAN+rVV10 force constants in VASP, 2 runs (100 atoms): 711 to 842 s each on 16 vCPUs (AMD EPYC).", "r²SCAN+rVV10 elastic constants in VASP, 6 runs (100 atoms): 849 to 2,497 s each on 16 vCPUs (AMD EPYC, Intel Xeon).", "HSE06 levels in VASP, 4 runs (100 atoms): 182 to 420 s each on 16 vCPUs (AMD EPYC, Intel Xeon).", "r²SCAN optical spectrum in VASP, 4 runs (100 atoms): 554 to 1,433 s each on 16 vCPUs (AMD EPYC, Intel Xeon).", "r²SCAN response to a field in VASP, with no result, 2 runs: 93 to 112 s each on 16 vCPUs (AMD EPYC)."]}